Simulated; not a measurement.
{"material": "ZrRu on AlP(110)", "family": "metallic compounds on III–V and II–VI semiconductors", "design": {"semiconductor": "AlP", "face": "(110)", "contact": "ZrRu"}, "name": "ZrRu on AlP(110)", "semiconductor": "AlP", "semiconductor_face": "(110)", "contact": "ZrRu", "contact_structure": "relaxed from COD 1539013", "contact_space_group": "Pm-3m", "spin": "none, so any magnetic order is left out", "terminating_element": null, "segregated_element": null, "method": "Periodic cells of alternating semiconductor and contact, each with two interfaces and its own orientation of the contact, which takes the strain. The learned potential PET-MAD chose each cell's endings and arrangement. Our DFT code then relaxed all but the semiconductor's middle in r²SCAN (PAW, 480 eV). A barrier joins r²SCAN's Fermi level to the bulk's HSE06 band edges through the electrostatic potential in that middle, with spin–orbit coupling in the valence edge. It and the interface energy are means of the cell's two interfaces. The interface energy is against the bulk semiconductor and the strained contact, whose strain energy is the learned potential's, at the chemical potentials given, which are in the middle of any range that is left free, and against the pure element for any added atoms. That with no reservoir has each cell at the potentials that favour it least, of those that the two crystals allow. A relaxation has settled once its forces are under 0.12 eV/Å and the next step promises under 0.03 eV, or once they are under 0.35 eV/Å and two steps have gained under 0.03 eV.", "check_against_measurements": {"summary": "This method failed its comparison with measurements on such contacts. Against 47 published barriers of cleanly laid contacts on III–V crystals, nearly all pure metals and two on an antimony-covered face, it was 0.30 eV off (root mean square), and 0.19 eV too low on average. The difference between two contacts on one crystal was 0.22 eV off, which is worse than the 0.17 eV of predicting none, though the difference between two semiconductors under one metal did beat that. These compounds, the ordered alloys and interface energies are unchecked. So these values are this method's, and aren't known to be a real contact's.", "properties": {}}, "notes": ["every interface is clean and at 0 K; the search lets the outer 3 to 4 Å of each crystal mix, which for a reactive metal can take up most or all of the contact, as that may be only 11 Å thick", "the search is short and can miss the lowest arrangement, and the barriers have no image lowering or band bending", "the k-mesh is shifted to leave out the zone's centre, so states at a band's very edge aren't sampled; a negative barrier means that the Fermi level lies in the band, and its size is rough", "VASP supplied the band edges' small steps from the k-mesh to the true extrema, and the spin–orbit shift"], "caution": "Some of these results are doubtful; see the notes after them.", "electron_barrier_eV": 0.36, "hole_barrier_eV": 1.9, "hse06_band_gap_eV": 2.26, "interface_energy_J_per_m2": 0.8, "interface_energy_with_no_reservoir_J_per_m2": 1.34, "values_are": "means over the cells", "cells_without_a_result": 0, "barrier_standard_error_eV": 0.07, "barrier_standard_error_is": "from the 0.14 eV by which such a contact's cells usually scatter", "chemical_potentials_against_the_elements_eV": {"Al": -0.75, "P": -0.75, "Zr": -0.73, "Ru": -0.73}, "cells": [{"contact_face": "(100)", "contact_strains_percent": [2.8, -3.1], "area_angstrom2": 63.5, "formula": "Al35P40Ru24Zr28", "electron_barrier_eV": 0.3, "hole_barrier_eV": 1.96, "interface_energy_J_per_m2": 0.65, "rough_electron_barriers_at_the_semiconductors_upper_and_lower_faces_from_the_field_in_its_middle_eV": [0.4, 0.2], "k_mesh": [4, 4, 1], "largest_force_eV_per_angstrom": 0.07, "relaxation_settled": true, "thickest_mixed_layer_angstrom": 0.7, "contact_atoms": 52, "contact_atoms_over_3.6_angstrom_from_the_semiconductors": 29, "structure_from_the_learned_potential": {"lattice_angstrom": [[3.869, 5.472, 0.0], [-7.738, 5.472, 0.0], [1.858, -2.597, 38.075]], "species": ["Zr", "Zr", "Zr", "Zr", "Zr", "Zr", "Ru", "Ru", "Ru", "Ru", "Ru", "Ru", "Al", "Zr", "Zr", "Zr", "Zr", "Zr", "P", "P", "P", "P", "P", "P", "Al", "Al", "Al", "Al", "Al", "Al", "P", "P", "P", "Al", "P", "Al", "P", "Al", "P", "Al", "P", "Al", "P", "Al", "P", "Al", "P", "Al", "P", "Al", "P", "Al", "P", "Al", "P", "Al", "P", "Al", "P", "Al", "P", "Al", "P", "Al", "P", "Al", "P", "Al", "P", "Al", "P", "Al", "P", "Al", "P", "P", "P", "P", "Al", "Al", "Al", "P", "Al", "Al", "Al", "P", "P", "P", "P", "P", "P", "Zr", "Zr", "Zr", "Zr", "Zr", "Al", "Ru", "Ru", "Ru", "Ru", "Ru", "Ru", "Zr", "Zr", "Zr", "Zr", "Zr", "Zr", "Ru", "Ru", "Ru", "Ru", "Ru", "Ru", "Zr", "Zr", "Zr", "Zr", "Zr", "Zr", "Ru", "Ru", "Ru", "Ru", "Ru", "Ru"], "cartesian_positions_angstrom": [[-2.275, 9.333, -15.698], [2.855, 5.654, -15.684], [0.958, 2.894, -15.634], [-1.67, 4.665, -15.621], [-4.195, 6.57, -15.602], [0.242, 7.423, -15.603], [-6.468, 6.115, -14.078], [-1.343, 2.398, -14.076], [-1.98, 7.006, -14.03], [-4.51, 8.888, -13.986], [-3.903, 4.255, -13.985], [0.565, 5.111, -13.977], [-2.275, 9.45, -12.789], [2.779, 5.832, -12.418], [1.264, 2.592, -12.272], [-1.747, 4.094, -12.254], [-3.762, 6.678, -12.155], [-0.248, 7.217, -12.118], [0.518, 4.82, -11.483], [-4.196, 4.18, -11.402], [-4.116, 9.127, -11.35], [-1.853, 1.599, -9.835], [-5.865, 6.854, -9.799], [-1.968, 6.86, -9.787], [-3.886, 10.912, -9.602], [-3.932, 5.511, -9.438], [0.072, 5.727, -9.378], [-5.81, 8.174, -7.793], [-1.975, 8.192, -7.795], [-1.855, 2.787, -7.779], [-3.901, 9.55, -7.71], [0.061, 4.143, -7.672], [-3.872, 4.036, -7.669], [-3.874, 5.474, -5.768], [-1.943, 6.843, -5.836], [-7.742, 5.475, -5.779], [-5.807, 6.836, -5.835], [0.018, 5.512, -5.751], [-1.912, 1.398, -5.844], [-1.935, 8.208, -3.869], [-3.869, 4.104, -3.869], [1.935, 2.736, -3.869], [-3.869, 9.576, -3.869], [-1.935, 2.736, -3.869], [0.0, 4.104, -3.869], [-3.869, 5.472, -1.935], [-1.935, 6.84, -1.935], [-7.738, 5.472, -1.935], [-5.804, 6.84, -1.935], [0.0, 5.472, -1.935], [-1.935, 1.368, -1.935], [-1.935, 8.208, 0.0], [-3.869, 4.104, 0.0], [-5.804, 8.208, 0.0], [-3.869, 9.576, 0.0], [-1.935, 2.736, 0.0], [0.0, 4.104, 0.0], [-3.869, 5.472, 1.935], [-1.935, 6.84, 1.935], [-7.738, 5.472, 1.935], [-5.804, 6.84, 1.935], [0.0, 5.472, 1.935], [-1.935, 1.368, 1.935], [-1.935, 8.208, 3.869], [-3.869, 4.104, 3.869], [-5.804, 8.208, 3.869], [-3.869, 9.576, 3.869], [-1.935, 2.736, 3.869], [0.0, 4.104, 3.869], [-3.865, 5.455, 5.792], [-1.955, 6.847, 5.848], [-7.73, 5.49, 5.773], [-5.793, 6.839, 5.78], [-0.025, 5.483, 5.79], [-1.937, 1.359, 5.841], [-3.871, 4.012, 7.688], [-3.834, 9.609, 7.72], [-0.045, 4.101, 7.739], [-5.783, 8.324, 7.6], [-1.96, 8.166, 7.836], [-1.948, 2.671, 7.825], [-5.704, 6.858, 9.399], [-3.89, 11.101, 9.527], [-3.829, 5.358, 9.577], [-0.056, 5.579, 9.563], [-2.033, 6.896, 9.882], [1.909, 6.898, 9.905], [-4.128, 3.764, 11.413], [-5.281, 7.839, 11.373], [-0.404, 4.377, 11.611], [-3.286, 10.632, 11.774], [-2.837, 8.252, 12.349], [-0.163, 6.84, 12.422], [-0.028, 2.05, 12.483], [2.082, 4.667, 12.519], [-4.869, 5.751, 12.814], [-2.35, 4.038, 13.0], [-0.102, 4.41, 14.231], [-5.277, 8.064, 14.259], [-2.037, 1.663, 14.249], [-3.354, 10.733, 14.277], [-2.64, 6.262, 14.292], [-0.741, 8.932, 14.294], [0.194, 2.1, 15.856], [-0.405, 6.698, 15.845], [-2.998, 8.501, 15.859], [2.138, 4.821, 15.875], [-2.348, 3.97, 15.919], [-4.945, 5.78, 15.963], [1.828, 7.133, 17.532], [-3.339, 10.773, 17.517], [-0.743, 8.968, 17.521], [-0.106, 4.398, 17.506], [-5.277, 8.035, 17.541], [-2.676, 6.233, 17.549], [2.143, 4.849, 19.164], [-3.008, 8.51, 19.146], [-0.422, 6.692, 19.128], [0.209, 2.113, 19.158], [-4.943, 5.771, 19.179], [-2.354, 3.956, 19.182], [1.826, 7.134, 20.813], [-3.349, 10.773, 20.776], [-0.74, 8.98, 20.769], [-0.113, 4.397, 20.781], [-5.283, 8.037, 20.816], [-2.676, 6.241, 20.815]]}, "structure_relaxed_in_r2scan": {"lattice_angstrom": [[3.869, 5.472, 0.0], [-7.738, 5.472, 0.0], [1.886, -2.602, 38.053]], "species": ["Zr", "Zr", "Zr", "Zr", "Zr", "Zr", "Ru", "Ru", "Ru", "Ru", "Ru", "Ru", "Al", "Zr", "Zr", "Zr", "Zr", "Zr", "P", "P", "P", "P", "P", "P", "Al", "Al", "Al", "Al", "Al", "Al", "P", "P", "P", "Al", "P", "Al", "P", "Al", "P", "Al", "P", "Al", "P", "Al", "P", "Al", "P", "Al", "P", "Al", "P", "Al", "P", "Al", "P", "Al", "P", "Al", "P", "Al", "P", "Al", "P", "Al", "P", "Al", "P", "Al", "P", "Al", "P", "Al", "P", "Al", "P", "P", "P", "P", "Al", "Al", "Al", "P", "Al", "Al", "Al", "P", "P", "P", "P", "P", "P", "Zr", "Zr", "Zr", "Zr", "Zr", "Al", "Ru", "Ru", "Ru", "Ru", "Ru", "Ru", "Zr", "Zr", "Zr", "Zr", "Zr", "Zr", "Ru", "Ru", "Ru", "Ru", "Ru", "Ru", "Zr", "Zr", "Zr", "Zr", "Zr", "Zr", "Ru", "Ru", "Ru", "Ru", "Ru", "Ru"], "cartesian_positions_angstrom": [[-2.289, 9.321, -15.689], [2.863, 5.666, -15.677], [0.962, 2.924, -15.599], [-1.66, 4.688, -15.628], [-4.209, 6.568, -15.587], [0.253, 7.441, -15.595], [-6.46, 6.135, -14.057], [-1.347, 2.412, -14.088], [-1.964, 7.005, -14.04], [-4.478, 8.904, -14.037], [-3.915, 4.273, -14.035], [0.572, 5.128, -14.064], [-2.275, 9.443, -12.797], [2.817, 5.864, -12.412], [1.234, 2.594, -12.214], [-1.718, 4.198, -12.332], [-3.811, 6.735, -12.173], [-0.169, 7.271, -12.146], [0.551, 4.905, -11.593], [-4.152, 4.228, -11.451], [-4.122, 9.142, -11.362], [-1.881, 1.582, -9.844], [-5.88, 6.847, -9.777], [-1.979, 6.842, -9.807], [-3.899, 10.917, -9.6], [-3.938, 5.501, -9.451], [0.051, 5.689, -9.424], [-5.819, 8.166, -7.798], [-1.978, 8.17, -7.822], [-1.861, 2.769, -7.798], [-3.902, 9.542, -7.709], [0.05, 4.134, -7.683], [-3.88, 4.027, -7.672], [-3.875, 5.468, -5.786], [-1.946, 6.845, -5.831], [-7.746, 5.47, -5.795], [-5.81, 6.834, -5.823], [0.012, 5.506, -5.771], [-1.918, 1.398, -5.836], [-1.935, 8.208, -3.869], [-3.869, 4.104, -3.869], [1.935, 2.736, -3.869], [-3.869, 9.576, -3.869], [-1.935, 2.736, -3.869], [0.0, 4.104, -3.869], [-3.869, 5.472, -1.935], [-1.935, 6.84, -1.935], [-7.738, 5.472, -1.935], [-5.804, 6.84, -1.935], [0.0, 5.472, -1.935], [-1.935, 1.368, -1.935], [-1.935, 8.208, 0.0], [-3.869, 4.104, 0.0], [-5.804, 8.208, 0.0], [-3.869, 9.576, 0.0], [-1.935, 2.736, 0.0], [0.0, 4.104, 0.0], [-3.869, 5.472, 1.935], [-1.935, 6.84, 1.935], [-7.738, 5.472, 1.935], [-5.804, 6.84, 1.935], [0.0, 5.472, 1.935], [-1.935, 1.368, 1.935], [-1.935, 8.208, 3.869], [-3.869, 4.104, 3.869], [-5.804, 8.208, 3.869], [-3.869, 9.576, 3.869], [-1.935, 2.736, 3.869], [0.0, 4.104, 3.869], [-3.876, 5.449, 5.816], [-1.968, 6.851, 5.845], [-7.743, 5.49, 5.79], [-5.801, 6.838, 5.76], [-0.041, 5.478, 5.803], [-1.953, 1.358, 5.829], [-3.9, 4.017, 7.717], [-3.856, 9.614, 7.734], [-0.074, 4.084, 7.726], [-5.802, 8.311, 7.596], [-1.987, 8.156, 7.856], [-1.983, 2.652, 7.839], [-5.753, 6.846, 9.379], [-3.932, 11.109, 9.555], [-3.881, 5.379, 9.625], [-0.094, 5.551, 9.561], [-2.061, 6.881, 9.892], [1.848, 6.878, 9.887], [-4.142, 3.765, 11.472], [-5.278, 7.836, 11.332], [-0.362, 4.398, 11.645], [-3.276, 10.656, 11.805], [-2.822, 8.246, 12.325], [-0.119, 6.856, 12.407], [0.009, 2.066, 12.538], [2.12, 4.627, 12.582], [-4.849, 5.811, 12.851], [-2.327, 4.064, 13.01], [-0.095, 4.418, 14.293], [-5.22, 8.075, 14.336], [-2.003, 1.669, 14.269], [-3.311, 10.767, 14.34], [-2.614, 6.277, 14.308], [-0.682, 8.964, 14.314], [0.232, 2.12, 15.872], [-0.383, 6.702, 15.834], [-2.953, 8.531, 15.845], [2.174, 4.846, 15.895], [-2.326, 3.974, 15.927], [-4.913, 5.8, 15.99], [1.853, 7.148, 17.537], [-3.31, 10.795, 17.533], [-0.72, 8.979, 17.533], [-0.077, 4.412, 17.521], [-5.242, 8.061, 17.545], [-2.643, 6.246, 17.553], [2.169, 4.86, 19.168], [-2.979, 8.52, 19.127], [-0.396, 6.692, 19.121], [0.234, 2.12, 19.154], [-4.912, 5.782, 19.198], [-2.328, 3.956, 19.18], [1.851, 7.144, 20.785], [-3.311, 10.791, 20.763], [-0.713, 8.983, 20.761], [-0.086, 4.408, 20.769], [-5.242, 8.062, 20.783], [-2.657, 6.241, 20.785]]}}, {"contact_face": "(110)", "contact_strains_percent": [-3.1, -3.1], "area_angstrom2": 42.3, "formula": "Al26P28Ru16Zr18", "electron_barrier_eV": 0.37, "hole_barrier_eV": 1.89, "interface_energy_J_per_m2": 0.68, "rough_electron_barriers_at_the_semiconductors_upper_and_lower_faces_from_the_field_in_its_middle_eV": [0.28, 0.45], "k_mesh": [6, 4, 1], "largest_force_eV_per_angstrom": 0.031, "relaxation_settled": true, "thickest_mixed_layer_angstrom": 2.1, "contact_atoms": 34, "contact_atoms_over_3.6_angstrom_from_the_semiconductors": 18, "structure_from_the_learned_potential": {"lattice_angstrom": [[0.0, 5.472, 0.0], [-7.738, 0.0, 0.0], [-2.154, -1.186, 39.751]], "species": ["Zr", "Ru", "Zr", "Zr", "Ru", "Ru", "Ru", "Ru", "Ru", "Zr", "Zr", "Zr", "P", "Al", "P", "Al", "Al", "P", "Al", "P", "P", "P", "Al", "Al", "Al", "Al", "P", "P", "Al", "P", "Al", "P", "Al", "P", "Al", "P", "Al", "P", "Al", "P", "Al", "P", "Al", "P", "Al", "P", "Al", "P", "Al", "P", "Al", "P", "Al", "P", "Al", "P", "P", "P", "Al", "Al", "Al", "P", "P", "Al", "Zr", "Ru", "Zr", "Zr", "P", "P", "Zr", "Zr", "Ru", "Zr", "Ru", "Ru", "Zr", "Zr", "Zr", "Ru", "Ru", "Ru", "Zr", "Zr", "Zr", "Ru", "Ru", "Ru"], "cartesian_positions_angstrom": [[-1.072, 3.362, -18.143], [-1.087, 0.645, -18.12], [-6.222, 5.201, -18.061], [-3.673, 1.56, -18.047], [-6.224, 2.451, -18.082], [-3.663, 4.288, -18.062], [-7.472, 4.312, -15.937], [-2.402, 2.47, -15.83], [-4.919, 0.594, -15.765], [-2.265, 5.136, -15.706], [-7.554, 1.671, -15.63], [-4.948, 3.372, -15.476], [-1.894, 1.47, -13.658], [-7.625, 5.15, -13.617], [-5.886, 1.465, -13.552], [-3.918, 5.66, -13.427], [-1.918, 2.72, -11.64], [-3.848, 4.112, -11.641], [-5.786, 2.768, -11.571], [-0.0, 4.091, -11.539], [-1.938, 1.372, -9.696], [-5.784, 1.361, -9.677], [-3.857, 5.46, -9.665], [0.003, 5.498, -9.638], [-1.932, 2.74, -7.74], [-5.795, 2.738, -7.731], [0.007, 4.103, -7.735], [-3.863, 4.102, -7.738], [-3.865, 0.004, -5.796], [-5.801, 1.366, -5.808], [0.002, 0.002, -5.794], [-1.93, 1.369, -5.814], [-1.935, 2.736, -3.869], [-3.869, 4.104, -3.869], [-5.804, 2.736, -3.869], [0.0, 4.104, -3.869], [0.0, 0.0, -1.935], [-1.935, 1.368, -1.935], [-3.869, 0.0, -1.935], [-5.804, 1.368, -1.935], [-5.804, 2.736, 0.0], [0.0, 4.104, 0.0], [-1.935, 2.736, 0.0], [-3.869, 4.104, 0.0], [-3.869, 0.0, 1.935], [-5.804, 1.368, 1.935], [0.0, 0.0, 1.935], [-1.935, 1.368, 1.935], [-1.935, 2.736, 3.869], [-3.869, 4.104, 3.869], [-5.804, 2.736, 3.869], [0.0, 4.104, 3.869], [0.009, -0.008, 5.788], [-1.938, 1.337, 5.797], [-3.89, 0.004, 5.79], [-5.81, 1.371, 5.814], [-7.737, 4.024, 7.729], [-3.889, 4.181, 7.772], [-2.008, 2.766, 7.651], [-5.738, 2.72, 7.747], [-0.095, 5.595, 9.484], [-5.77, 1.381, 9.702], [-2.232, 1.756, 9.743], [-3.796, 5.342, 9.883], [-0.058, 2.89, 10.534], [-1.687, 5.546, 11.355], [-6.386, 5.559, 12.032], [-2.995, 2.798, 12.121], [-3.821, 5.524, 12.421], [-0.684, 3.959, 12.772], [-1.912, 0.391, 14.322], [-7.066, 2.195, 14.298], [-4.514, 1.331, 14.49], [-4.537, 4.038, 14.563], [-7.115, 4.928, 14.63], [-1.917, 3.107, 14.658], [-5.821, 0.409, 16.891], [-3.219, 2.157, 16.901], [-0.642, 4.007, 16.908], [-5.815, 3.106, 16.867], [-3.233, 4.924, 16.862], [-0.644, 1.275, 16.867], [-4.527, 4.028, 19.27], [-1.932, 0.351, 19.266], [-7.098, 2.184, 19.287], [-4.529, 1.29, 19.269], [-1.936, 3.093, 19.256], [-7.098, 4.917, 19.267]]}, "structure_relaxed_in_r2scan": {"lattice_angstrom": [[0.0, 5.472, 0.0], [-7.738, 0.0, 0.0], [-2.145, -1.213, 39.857]], "species": ["Zr", "Ru", "Zr", "Zr", "Ru", "Ru", "Ru", "Ru", "Ru", "Zr", "Zr", "Zr", "P", "Al", "P", "Al", "Al", "P", "Al", "P", "P", "P", "Al", "Al", "Al", "Al", "P", "P", "Al", "P", "Al", "P", "Al", "P", "Al", "P", "Al", "P", "Al", "P", "Al", "P", "Al", "P", "Al", "P", "Al", "P", "Al", "P", "Al", "P", "Al", "P", "Al", "P", "P", "P", "Al", "Al", "Al", "P", "P", "Al", "Zr", "Ru", "Zr", "Zr", "P", "P", "Zr", "Zr", "Ru", "Zr", "Ru", "Ru", "Zr", "Zr", "Zr", "Ru", "Ru", "Ru", "Zr", "Zr", "Zr", "Ru", "Ru", "Ru"], "cartesian_positions_angstrom": [[-1.062, 3.395, -18.188], [-1.073, 0.669, -18.165], [-6.217, 5.24, -18.134], [-3.65, 1.574, -18.109], [-6.218, 2.485, -18.111], [-3.648, 4.307, -18.104], [-7.459, 4.337, -15.956], [-2.404, 2.517, -15.838], [-4.895, 0.586, -15.796], [-2.276, 5.162, -15.777], [-7.55, 1.706, -15.706], [-4.938, 3.377, -15.589], [-1.898, 1.421, -13.677], [-7.656, 5.209, -13.631], [-5.857, 1.467, -13.604], [-3.922, 5.573, -13.463], [-1.941, 2.704, -11.677], [-3.859, 4.108, -11.614], [-5.795, 2.761, -11.62], [-0.013, 4.081, -11.584], [-1.944, 1.371, -9.707], [-5.8, 1.364, -9.701], [-3.867, 5.464, -9.669], [-0.008, 5.481, -9.678], [-1.934, 2.733, -7.758], [-5.807, 2.73, -7.755], [-0.001, 4.105, -7.746], [-3.871, 4.098, -7.737], [-3.87, -0.001, -5.806], [-5.805, 1.37, -5.81], [-0.001, -0.003, -5.808], [-1.935, 1.37, -5.812], [-1.935, 2.736, -3.869], [-3.869, 4.104, -3.869], [-5.804, 2.736, -3.869], [0.0, 4.104, -3.869], [0.0, 0.0, -1.935], [-1.935, 1.368, -1.935], [-3.869, 0.0, -1.935], [-5.804, 1.368, -1.935], [-5.804, 2.736, 0.0], [0.0, 4.104, 0.0], [-1.935, 2.736, 0.0], [-3.869, 4.104, 0.0], [-3.869, 0.0, 1.935], [-5.804, 1.368, 1.935], [0.0, 0.0, 1.935], [-1.935, 1.368, 1.935], [-1.935, 2.736, 3.869], [-3.869, 4.104, 3.869], [-5.804, 2.736, 3.869], [0.0, 4.104, 3.869], [0.019, 0.001, 5.798], [-1.934, 1.346, 5.797], [-3.887, 0.004, 5.812], [-5.802, 1.389, 5.822], [-7.74, 4.031, 7.706], [-3.878, 4.187, 7.789], [-2.008, 2.757, 7.684], [-5.73, 2.728, 7.786], [-0.095, 5.518, 9.509], [-5.783, 1.331, 9.702], [-2.266, 1.788, 9.781], [-3.788, 5.31, 9.918], [-0.012, 2.793, 10.666], [-1.652, 5.575, 11.376], [-6.397, 5.533, 12.045], [-3.037, 2.83, 12.079], [-3.82, 5.52, 12.444], [-0.712, 3.958, 12.801], [-1.913, 0.409, 14.333], [-7.067, 2.184, 14.307], [-4.53, 1.339, 14.515], [-4.54, 4.03, 14.562], [-7.112, 4.934, 14.649], [-1.91, 3.113, 14.667], [-5.812, 0.411, 16.921], [-3.223, 2.16, 16.921], [-0.642, 4.016, 16.924], [-5.815, 3.107, 16.903], [-3.23, 4.918, 16.919], [-0.652, 1.281, 16.909], [-4.524, 4.012, 19.306], [-1.929, 0.35, 19.31], [-7.101, 2.183, 19.328], [-4.512, 1.278, 19.32], [-1.928, 3.097, 19.307], [-7.085, 4.924, 19.324]]}}, {"contact_face": "(100)", "contact_strains_percent": [5.2, -5.2], "area_angstrom2": 84.7, "formula": "Al46P52Ru32Zr37", "electron_barrier_eV": 0.46, "hole_barrier_eV": 1.8, "interface_energy_J_per_m2": 0.72, "rough_electron_barriers_at_the_semiconductors_upper_and_lower_faces_from_the_field_in_its_middle_eV": [0.56, 0.36], "k_mesh": [4, 2, 1], "largest_force_eV_per_angstrom": 0.051, "relaxation_settled": true, "thickest_mixed_layer_angstrom": 0.9, "contact_atoms": 69, "contact_atoms_over_3.6_angstrom_from_the_semiconductors": 39, "structure_from_the_learned_potential": {"lattice_angstrom": [[3.869, 5.472, 0.0], [-11.608, 5.472, 0.0], [-0.655, -0.412, 37.837]], "species": ["Zr", "Zr", "Zr", "Zr", "Zr", "Zr", "Zr", "Zr", "Ru", "Ru", "Ru", "Ru", "Ru", "Ru", "Ru", "Ru", "Al", "Al", "Zr", "Zr", "Zr", "Zr", "Zr", "Zr", "P", "P", "P", "P", "P", "P", "P", "P", "Al", "Al", "Al", "P", "Al", "Al", "Al", "Al", "P", "Al", "P", "P", "P", "Al", "P", "Al", "P", "Al", "P", "Al", "P", "Al", "P", "Al", "P", "Al", "P", "Al", "P", "Al", "P", "Al", "P", "Al", "P", "Al", "P", "Al", "P", "Al", "P", "Al", "P", "Al", "P", "Al", "P", "Al", "P", "Al", "P", "Al", "P", "Al", "P", "Al", "P", "Al", "P", "Al", "P", "Al", "P", "Al", "P", "Al", "P", "Al", "P", "P", "P", "P", "P", "Al", "Al", "Al", "Al", "Al", "Al", "Al", "P", "Al", "P", "P", "P", "P", "P", "Zr", "Zr", "Zr", "Zr", "Zr", "Zr", "Zr", "P", "Ru", "Ru", "Ru", "Ru", "Ru", "Ru", "Ru", "Ru", "Zr", "Zr", "Zr", "Zr", "Zr", "Zr", "Zr", "Zr", "Ru", "Ru", "Ru", "Ru", "Ru", "Ru", "Ru", "Ru", "Zr", "Zr", "Zr", "Zr", "Zr", "Zr", "Zr", "Zr", "Ru", "Ru", "Ru", "Ru", "Ru", "Ru", "Ru", "Ru"], "cartesian_positions_angstrom": [[1.889, 4.447, -15.885], [-4.863, 5.846, -15.812], [-2.427, 3.818, -15.861], [-7.332, 7.834, -15.788], [-0.041, 1.711, -15.819], [-0.49, 6.556, -15.798], [-9.263, 5.087, -15.778], [-2.928, 8.575, -15.73], [-0.265, 4.152, -14.26], [-7.079, 5.421, -14.179], [-2.602, 6.233, -14.168], [-9.559, 7.459, -14.172], [-2.168, 1.422, -14.184], [-7.581, 10.241, -14.175], [-4.576, 3.446, -14.148], [-5.152, 8.226, -14.105], [1.797, 4.354, -12.97], [-2.312, 3.908, -12.917], [-4.698, 5.846, -12.629], [-7.557, 7.768, -12.483], [-9.402, 4.994, -12.391], [-0.225, 1.693, -12.364], [-0.155, 6.666, -12.37], [-2.745, 8.387, -12.25], [-7.015, 5.35, -11.741], [-0.21, 4.151, -11.596], [-7.993, 10.093, -11.554], [-5.175, 8.072, -11.345], [-4.106, 3.666, -11.409], [-9.701, 6.984, -9.875], [-1.996, 6.831, -9.882], [-1.958, 1.433, -9.828], [-0.006, 5.504, -9.569], [-3.814, 5.346, -9.556], [-7.742, 5.725, -9.51], [-5.65, 6.919, -9.423], [3.857, 5.637, -9.446], [-1.953, 8.148, -7.842], [-1.952, 2.686, -7.816], [-9.672, 8.203, -7.807], [-7.67, 4.172, -7.739], [-5.732, 8.34, -7.584], [-0.019, 4.07, -7.736], [-7.732, 9.569, -7.69], [-3.883, 4.014, -7.672], [-7.721, 5.504, -5.772], [-5.777, 6.845, -5.778], [-3.862, 5.46, -5.781], [-1.944, 6.837, -5.852], [-0.007, 0.018, -5.768], [-9.672, 6.852, -5.844], [-0.004, 5.471, -5.794], [-1.939, 1.369, -5.834], [-5.804, 8.208, -3.869], [-7.738, 4.104, -3.869], [-5.804, 2.736, -3.869], [-3.869, 4.104, -3.869], [1.935, 2.736, -3.869], [-7.738, 9.576, -3.869], [-1.935, 2.736, -3.869], [0.0, 4.104, -3.869], [-7.738, 5.472, -1.935], [-5.804, 6.84, -1.935], [-3.869, 5.472, -1.935], [-1.935, 6.84, -1.935], [0.0, 0.0, -1.935], [-9.673, 6.84, -1.935], [0.0, 5.472, -1.935], [-1.935, 1.368, -1.935], [-5.804, 8.208, 0.0], [-7.738, 4.104, 0.0], [-5.804, 2.736, 0.0], [-3.869, 4.104, 0.0], [1.935, 2.736, 0.0], [-7.738, 9.576, 0.0], [-1.935, 2.736, 0.0], [0.0, 4.104, 0.0], [-7.738, 5.472, 1.935], [-5.804, 6.84, 1.935], [-3.869, 5.472, 1.935], [-1.935, 6.84, 1.935], [0.0, 0.0, 1.935], [-9.673, 6.84, 1.935], [0.0, 5.472, 1.935], [-1.935, 1.368, 1.935], [-5.804, 8.208, 3.869], [-7.738, 4.104, 3.869], [-5.804, 2.736, 3.869], [-3.869, 4.104, 3.869], [1.935, 2.736, 3.869], [-7.738, 9.576, 3.869], [-1.935, 2.736, 3.869], [0.0, 4.104, 3.869], [-7.731, 5.489, 5.785], [-5.786, 6.849, 5.842], [-3.847, 5.484, 5.803], [-1.928, 6.87, 5.827], [-0.011, 0.008, 5.759], [-9.677, 6.832, 5.82], [-0.03, 5.459, 5.775], [-1.966, 1.343, 5.816], [-0.061, 3.992, 7.651], [-7.746, 9.514, 7.648], [-7.726, 4.161, 7.757], [-3.84, 4.18, 7.793], [-1.902, 8.297, 7.726], [-9.699, 8.176, 7.768], [-5.763, 8.2, 7.794], [-2.018, 2.671, 7.77], [-7.761, 11.014, 9.405], [-0.135, 5.449, 9.453], [-7.65, 5.546, 9.684], [-1.86, 7.011, 9.676], [-3.788, 5.512, 9.801], [-2.059, 1.295, 9.778], [-9.727, 6.924, 9.802], [-5.748, 7.079, 9.905], [-0.903, 3.831, 11.182], [-7.822, 9.708, 11.372], [-5.323, 9.409, 11.767], [-3.245, 3.052, 11.912], [-0.238, 1.418, 12.023], [-8.13, 7.241, 12.111], [-5.564, 5.384, 12.154], [1.345, 4.46, 12.138], [-1.68, 6.166, 12.138], [-3.55, 7.951, 12.839], [-0.947, 3.767, 13.722], [1.009, 6.506, 13.755], [-5.31, 3.053, 13.806], [-8.095, 9.904, 13.811], [-7.698, 4.983, 13.856], [-5.756, 7.694, 13.889], [-10.056, 7.252, 13.849], [-3.479, 5.678, 13.927], [-6.0, 10.2, 15.41], [-0.634, 1.363, 15.4], [-3.109, 3.323, 15.415], [1.286, 4.128, 15.412], [-7.961, 7.469, 15.479], [-1.188, 6.074, 15.453], [-5.565, 5.377, 15.54], [-3.604, 8.116, 15.583], [1.012, 6.449, 17.058], [-5.288, 3.003, 17.125], [-7.721, 5.045, 17.159], [-10.114, 7.121, 17.103], [-0.924, 3.713, 17.048], [-3.362, 5.73, 17.133], [-5.783, 7.786, 17.145], [-8.168, 9.874, 17.076], [-3.102, 3.363, 18.704], [-5.53, 5.408, 18.787], [-7.957, 7.452, 18.762], [1.252, 4.054, 18.687], [-1.168, 6.102, 18.735], [-3.597, 8.142, 18.82], [-6.018, 10.188, 18.746], [-0.68, 1.315, 18.707], [1.011, 6.447, 20.345], [-5.276, 3.026, 20.41], [-7.716, 5.053, 20.424], [-10.14, 7.098, 20.375], [-0.924, 3.71, 20.339], [-3.333, 5.766, 20.396], [-5.785, 7.788, 20.426], [-8.199, 9.843, 20.371]]}, "structure_relaxed_in_r2scan": {"lattice_angstrom": [[3.869, 5.472, 0.0], [-11.608, 5.472, 0.0], [-0.635, -0.424, 37.843]], "species": ["Zr", "Zr", "Zr", "Zr", "Zr", "Zr", "Zr", "Zr", "Ru", "Ru", "Ru", "Ru", "Ru", "Ru", "Ru", "Ru", "Al", "Al", "Zr", "Zr", "Zr", "Zr", "Zr", "Zr", "P", "P", "P", "P", "P", "P", "P", "P", "Al", "Al", "Al", "P", "Al", "Al", "Al", "Al", "P", "Al", "P", "P", "P", "Al", "P", "Al", "P", "Al", "P", "Al", "P", "Al", "P", "Al", "P", "Al", "P", "Al", "P", "Al", "P", "Al", "P", "Al", "P", "Al", "P", "Al", "P", "Al", "P", "Al", "P", "Al", "P", "Al", "P", "Al", "P", "Al", "P", "Al", "P", "Al", "P", "Al", "P", "Al", "P", "Al", "P", "Al", "P", "Al", "P", "Al", "P", "Al", "P", "P", "P", "P", "P", "Al", "Al", "Al", "Al", "Al", "Al", "Al", "P", "Al", "P", "P", "P", "P", "P", "Zr", "Zr", "Zr", "Zr", "Zr", "Zr", "Zr", "P", "Ru", "Ru", "Ru", "Ru", "Ru", "Ru", "Ru", "Ru", "Zr", "Zr", "Zr", "Zr", "Zr", "Zr", "Zr", "Zr", "Ru", "Ru", "Ru", "Ru", "Ru", "Ru", "Ru", "Ru", "Zr", "Zr", "Zr", "Zr", "Zr", "Zr", "Zr", "Zr", "Ru", "Ru", "Ru", "Ru", "Ru", "Ru", "Ru", "Ru"], "cartesian_positions_angstrom": [[1.919, 4.468, -15.926], [-4.832, 5.881, -15.863], [-2.418, 3.831, -15.888], [-7.306, 7.858, -15.814], [-0.021, 1.739, -15.856], [-0.467, 6.572, -15.814], [-9.236, 5.123, -15.824], [-2.896, 8.611, -15.744], [-0.246, 4.173, -14.316], [-7.046, 5.47, -14.274], [-2.562, 6.259, -14.219], [-9.552, 7.492, -14.234], [-2.13, 1.453, -14.229], [-7.59, 10.267, -14.27], [-4.522, 3.467, -14.219], [-5.115, 8.258, -14.235], [1.81, 4.408, -13.02], [-2.298, 3.95, -12.951], [-4.713, 5.891, -12.711], [-7.547, 7.751, -12.52], [-9.336, 4.846, -12.502], [-0.147, 1.708, -12.418], [-0.17, 6.722, -12.396], [-2.772, 8.366, -12.227], [-7.011, 5.349, -11.779], [-0.192, 4.175, -11.651], [-7.944, 10.134, -11.66], [-5.201, 7.994, -11.288], [-4.114, 3.685, -11.484], [-9.715, 6.983, -9.87], [-2.007, 6.829, -9.912], [-1.966, 1.427, -9.842], [-0.008, 5.502, -9.598], [-3.836, 5.352, -9.603], [-7.756, 5.729, -9.536], [-5.668, 6.886, -9.376], [3.848, 5.627, -9.494], [-1.963, 8.139, -7.87], [-1.96, 2.67, -7.832], [-9.684, 8.2, -7.825], [-7.679, 4.173, -7.753], [-5.74, 8.323, -7.573], [-0.034, 4.074, -7.744], [-7.739, 9.571, -7.713], [-3.888, 4.01, -7.704], [-7.726, 5.5, -5.79], [-5.78, 6.841, -5.752], [-3.865, 5.45, -5.808], [-1.952, 6.842, -5.854], [-0.012, 0.013, -5.79], [-9.676, 6.857, -5.84], [-0.013, 5.468, -5.813], [-1.945, 1.37, -5.827], [-5.804, 8.208, -3.869], [-7.738, 4.104, -3.869], [-5.804, 2.736, -3.869], [-3.869, 4.104, -3.869], [1.935, 2.736, -3.869], [-7.738, 9.576, -3.869], [-1.935, 2.736, -3.869], [0.0, 4.104, -3.869], [-7.738, 5.472, -1.935], [-5.804, 6.84, -1.935], [-3.869, 5.472, -1.935], [-1.935, 6.84, -1.935], [0.0, 0.0, -1.935], [-9.673, 6.84, -1.935], [0.0, 5.472, -1.935], [-1.935, 1.368, -1.935], [-5.804, 8.208, 0.0], [-7.738, 4.104, 0.0], [-5.804, 2.736, 0.0], [-3.869, 4.104, 0.0], [1.935, 2.736, 0.0], [-7.738, 9.576, 0.0], [-1.935, 2.736, 0.0], [0.0, 4.104, 0.0], [-7.738, 5.472, 1.935], [-5.804, 6.84, 1.935], [-3.869, 5.472, 1.935], [-1.935, 6.84, 1.935], [0.0, 0.0, 1.935], [-9.673, 6.84, 1.935], [0.0, 5.472, 1.935], [-1.935, 1.368, 1.935], [-5.804, 8.208, 3.869], [-7.738, 4.104, 3.869], [-5.804, 2.736, 3.869], [-3.869, 4.104, 3.869], [1.935, 2.736, 3.869], [-7.738, 9.576, 3.869], [-1.935, 2.736, 3.869], [0.0, 4.104, 3.869], [-7.74, 5.481, 5.804], [-5.806, 6.862, 5.85], [-3.87, 5.495, 5.804], [-1.936, 6.869, 5.814], [0.001, 0.004, 5.782], [-9.675, 6.848, 5.824], [-0.028, 5.469, 5.787], [-1.957, 1.349, 5.807], [-0.05, 4.012, 7.658], [-7.725, 9.53, 7.683], [-7.744, 4.128, 7.742], [-3.863, 4.184, 7.763], [-1.91, 8.285, 7.728], [-9.682, 8.192, 7.797], [-5.769, 8.164, 7.866], [-2.019, 2.707, 7.752], [-7.756, 11.069, 9.411], [-0.127, 5.456, 9.474], [-7.69, 5.459, 9.697], [-1.905, 6.967, 9.659], [-3.811, 5.43, 9.833], [-2.081, 1.345, 9.725], [-9.71, 6.959, 9.823], [-5.807, 7.006, 9.967], [-0.904, 3.839, 11.256], [-7.837, 9.772, 11.393], [-5.354, 9.689, 11.98], [-3.22, 3.079, 11.879], [-0.385, 1.428, 12.037], [-7.958, 7.293, 12.063], [-5.626, 5.229, 12.128], [1.371, 4.264, 12.214], [-1.583, 6.206, 12.132], [-3.532, 8.057, 12.778], [-0.898, 3.812, 13.786], [1.034, 6.484, 13.76], [-5.315, 2.99, 13.844], [-8.033, 9.908, 13.851], [-7.621, 5.018, 13.932], [-5.679, 7.751, 13.903], [-10.003, 7.184, 13.811], [-3.413, 5.788, 13.887], [-5.953, 10.235, 15.431], [-0.61, 1.344, 15.361], [-3.049, 3.352, 15.376], [1.309, 4.106, 15.404], [-7.92, 7.508, 15.445], [-1.134, 6.097, 15.44], [-5.496, 5.409, 15.529], [-3.567, 8.149, 15.581], [1.06, 6.47, 17.054], [-5.236, 3.03, 17.124], [-7.66, 5.083, 17.159], [-10.077, 7.138, 17.083], [-0.894, 3.714, 17.046], [-3.306, 5.755, 17.121], [-5.739, 7.809, 17.144], [-8.134, 9.88, 17.076], [-3.059, 3.383, 18.685], [-5.486, 5.428, 18.764], [-7.911, 7.464, 18.735], [1.292, 4.058, 18.669], [-1.116, 6.115, 18.723], [-3.545, 8.158, 18.806], [-5.97, 10.2, 18.736], [-0.646, 1.32, 18.678], [1.055, 6.457, 20.32], [-5.233, 3.036, 20.374], [-7.675, 5.071, 20.384], [-10.096, 7.124, 20.338], [-0.885, 3.719, 20.307], [-3.279, 5.778, 20.358], [-5.738, 7.817, 20.384], [-8.156, 9.859, 20.33]]}}, {"contact_face": "(110)", "contact_strains_percent": [2.8, 2.8], "area_angstrom2": 63.5, "formula": "Al45P45Ru24Zr24", "electron_barrier_eV": 0.31, "hole_barrier_eV": 1.95, "interface_energy_J_per_m2": 1.13, "k_mesh": [4, 4, 1], "largest_force_eV_per_angstrom": 0.072, "relaxation_settled": true, "thickest_mixed_layer_angstrom": 0.0, "contact_atoms": 48, "contact_atoms_over_3.6_angstrom_from_the_semiconductors": 32, "structure_from_the_learned_potential": {"lattice_angstrom": [[3.869, 5.472, 0.0], [-7.738, 5.472, 0.0], [-0.03, -4.115, 42.594]], "species": ["Zr", "Zr", "Zr", "Zr", "Ru", "Ru", "Ru", "Ru", "Zr", "Ru", "Ru", "Ru", "Ru", "Zr", "Zr", "Zr", "P", "Al", "P", "P", "Al", "Al", "Al", "Al", "P", "P", "Al", "P", "P", "P", "P", "Al", "Al", "Al", "Al", "Al", "Al", "P", "P", "P", "Al", "P", "Al", "P", "Al", "P", "Al", "P", "Al", "P", "Al", "P", "Al", "P", "Al", "P", "Al", "P", "Al", "P", "Al", "P", "Al", "P", "Al", "P", "Al", "P", "Al", "P", "Al", "P", "Al", "P", "Al", "P", "Al", "P", "Al", "P", "Al", "P", "P", "P", "P", "Al", "Al", "Al", "Al", "Al", "Al", "P", "P", "P", "P", "Al", "P", "P", "Al", "Al", "Al", "Al", "P", "P", "Al", "P", "Zr", "Zr", "Zr", "Ru", "Ru", "Ru", "Ru", "Zr", "Ru", "Ru", "Ru", "Ru", "Zr", "Zr", "Zr", "Zr", "Zr", "Zr", "Zr", "Zr", "Ru", "Ru", "Ru", "Ru", "Zr", "Zr", "Zr", "Zr", "Ru", "Ru", "Ru", "Ru"], "cartesian_positions_angstrom": [[-3.902, 4.619, -17.962], [-2.025, 7.393, -17.939], [-0.096, 1.875, -17.908], [1.866, 4.598, -17.842], [-2.998, 10.06, -17.897], [-1.028, 4.617, -17.866], [-4.901, 7.354, -17.859], [0.906, 7.391, -17.846], [-5.897, 5.937, -15.74], [-1.059, 8.785, -15.719], [2.86, 5.93, -15.715], [-2.913, 5.984, -15.724], [0.87, 3.248, -15.646], [-0.092, 6.14, -15.588], [-1.929, 3.286, -15.56], [-3.953, 8.654, -15.405], [-1.944, 7.355, -13.999], [-4.025, 4.806, -13.864], [-5.969, 7.465, -13.64], [1.726, 6.748, -13.608], [0.777, 4.467, -13.546], [0.042, 0.284, -13.434], [-1.946, 8.179, -11.75], [-1.964, 2.654, -11.63], [-3.866, 4.082, -11.635], [-3.81, 9.674, -11.607], [-5.745, 8.287, -11.445], [-0.037, 4.026, -11.432], [-1.948, 6.864, -9.752], [1.929, 6.814, -9.673], [-5.747, 6.818, -9.634], [-3.833, 5.449, -9.678], [-3.842, 10.974, -9.634], [-0.028, 5.503, -9.613], [-1.936, 8.211, -7.769], [-1.929, 2.726, -7.731], [-5.789, 8.224, -7.71], [-3.858, 4.09, -7.751], [-3.857, 9.588, -7.731], [-0.002, 4.1, -7.719], [-3.864, 5.469, -5.805], [-1.933, 6.844, -5.83], [-7.732, 5.479, -5.788], [-5.796, 6.838, -5.803], [-0.003, 5.474, -5.788], [-1.933, 1.362, -5.806], [-1.935, 8.208, -3.869], [-3.869, 4.104, -3.869], [1.935, 2.736, -3.869], [-3.869, 9.576, -3.869], [-1.935, 2.736, -3.869], [0.0, 4.104, -3.869], [-3.869, 5.472, -1.935], [-1.935, 6.84, -1.935], [-7.738, 5.472, -1.935], [-5.804, 6.84, -1.935], [0.0, 5.472, -1.935], [-1.935, 1.368, -1.935], [-1.935, 8.208, 0.0], [-3.869, 4.104, 0.0], [-5.804, 8.208, 0.0], [-3.869, 9.576, 0.0], [-1.935, 2.736, 0.0], [0.0, 4.104, 0.0], [-3.869, 5.472, 1.935], [-1.935, 6.84, 1.935], [-7.738, 5.472, 1.935], [-5.804, 6.84, 1.935], [0.0, 5.472, 1.935], [-1.935, 1.368, 1.935], [-1.935, 8.208, 3.869], [-3.869, 4.104, 3.869], [-5.804, 8.208, 3.869], [-3.869, 9.576, 3.869], [-1.935, 2.736, 3.869], [0.0, 4.104, 3.869], [-3.87, 5.466, 5.807], [-1.94, 6.841, 5.828], [-7.739, 5.476, 5.79], [-5.802, 6.836, 5.801], [-0.009, 5.471, 5.79], [-1.94, 1.358, 5.805], [-0.015, 4.092, 7.718], [-3.869, 9.581, 7.73], [-3.871, 4.083, 7.75], [-5.801, 8.217, 7.712], [-1.942, 2.719, 7.733], [-1.949, 8.203, 7.77], [-0.048, 5.493, 9.613], [-3.861, 10.963, 9.635], [-3.851, 5.439, 9.679], [-5.765, 6.808, 9.633], [1.909, 6.802, 9.672], [-1.967, 6.853, 9.751], [-0.062, 4.011, 11.427], [-5.767, 8.276, 11.445], [-3.831, 9.661, 11.605], [-3.888, 4.066, 11.632], [-1.986, 2.638, 11.631], [-1.969, 8.166, 11.75], [0.014, 0.275, 13.43], [0.741, 4.45, 13.547], [1.694, 6.736, 13.61], [-5.997, 7.456, 13.642], [-4.045, 4.788, 13.862], [-1.971, 7.346, 13.999], [-3.979, 8.646, 15.406], [-1.954, 3.277, 15.563], [-0.121, 6.133, 15.59], [0.845, 3.234, 15.651], [-2.94, 5.97, 15.724], [2.834, 5.917, 15.715], [-1.082, 8.774, 15.723], [-5.92, 5.925, 15.739], [0.879, 7.379, 17.853], [-4.927, 7.342, 17.858], [-1.056, 4.607, 17.872], [-3.024, 10.047, 17.896], [1.839, 4.586, 17.842], [-0.123, 1.863, 17.908], [-2.051, 7.38, 17.943], [-3.927, 4.604, 17.966], [-5.918, 5.98, 20.174], [-2.018, 3.235, 20.186], [-3.991, 8.723, 20.157], [-0.084, 5.969, 20.159], [0.868, 3.234, 20.167], [-2.998, 5.977, 20.173], [2.796, 5.974, 20.169], [-1.067, 8.71, 20.173], [-3.989, 4.619, 22.434], [-0.086, 1.866, 22.443], [-2.047, 7.35, 22.412], [1.849, 4.602, 22.419], [-4.948, 7.342, 22.429], [-1.064, 4.608, 22.423], [-3.005, 10.076, 22.428], [0.873, 7.343, 22.425]]}, "structure_relaxed_in_r2scan": {"lattice_angstrom": [[3.869, 5.472, 0.0], [-7.738, 5.472, 0.0], [-0.019, -4.109, 42.546]], "species": ["Zr", "Zr", "Zr", "Zr", "Ru", "Ru", "Ru", "Ru", "Zr", "Ru", "Ru", "Ru", "Ru", "Zr", "Zr", "Zr", "P", "Al", "P", "P", "Al", "Al", "Al", "Al", "P", "P", "Al", "P", "P", "P", "P", "Al", "Al", "Al", "Al", "Al", "Al", "P", "P", "P", "Al", "P", "Al", "P", "Al", "P", "Al", "P", "Al", "P", "Al", "P", "Al", "P", "Al", "P", "Al", "P", "Al", "P", "Al", "P", "Al", "P", "Al", "P", "Al", "P", "Al", "P", "Al", "P", "Al", "P", "Al", "P", "Al", "P", "Al", "P", "Al", "P", "P", "P", "P", "Al", "Al", "Al", "Al", "Al", "Al", "P", "P", "P", "P", "Al", "P", "P", "Al", "Al", "Al", "Al", "P", "P", "Al", "P", "Zr", "Zr", "Zr", "Ru", "Ru", "Ru", "Ru", "Zr", "Ru", "Ru", "Ru", "Ru", "Zr", "Zr", "Zr", "Zr", "Zr", "Zr", "Zr", "Zr", "Ru", "Ru", "Ru", "Ru", "Zr", "Zr", "Zr", "Zr", "Ru", "Ru", "Ru", "Ru"], "cartesian_positions_angstrom": [[-3.921, 4.617, -17.978], [-2.036, 7.388, -17.966], [-0.102, 1.868, -17.912], [1.862, 4.585, -17.818], [-3.001, 10.046, -17.914], [-1.033, 4.623, -17.888], [-4.905, 7.358, -17.872], [0.899, 7.382, -17.862], [-5.931, 5.933, -15.771], [-1.073, 8.769, -15.711], [2.914, 5.922, -15.723], [-2.898, 5.966, -15.737], [0.793, 3.286, -15.667], [-0.108, 6.142, -15.615], [-1.931, 3.273, -15.583], [-3.956, 8.624, -15.408], [-1.949, 7.31, -13.996], [-4.065, 4.83, -13.883], [-5.945, 7.511, -13.683], [1.751, 6.709, -13.634], [0.686, 4.47, -13.534], [0.089, 0.258, -13.444], [-1.936, 8.187, -11.766], [-1.959, 2.636, -11.673], [-3.85, 4.075, -11.662], [-3.798, 9.674, -11.599], [-5.736, 8.283, -11.469], [-0.032, 3.999, -11.4], [-1.942, 6.868, -9.758], [1.932, 6.821, -9.681], [-5.738, 6.822, -9.639], [-3.829, 5.446, -9.711], [-3.839, 10.977, -9.646], [-0.022, 5.504, -9.618], [-1.935, 8.209, -7.785], [-1.929, 2.728, -7.747], [-5.784, 8.225, -7.726], [-3.857, 4.096, -7.764], [-3.854, 9.594, -7.73], [-0.0, 4.103, -7.714], [-3.863, 5.466, -5.818], [-1.934, 6.849, -5.827], [-7.732, 5.48, -5.795], [-5.794, 6.843, -5.803], [-0.002, 5.475, -5.794], [-1.933, 1.367, -5.805], [-1.935, 8.208, -3.869], [-3.869, 4.104, -3.869], [1.935, 2.736, -3.869], [-3.869, 9.576, -3.869], [-1.935, 2.736, -3.869], [0.0, 4.104, -3.869], [-3.869, 5.472, -1.935], [-1.935, 6.84, -1.935], [-7.738, 5.472, -1.935], [-5.804, 6.84, -1.935], [0.0, 5.472, -1.935], [-1.935, 1.368, -1.935], [-1.935, 8.208, 0.0], [-3.869, 4.104, 0.0], [-5.804, 8.208, 0.0], [-3.869, 9.576, 0.0], [-1.935, 2.736, 0.0], [0.0, 4.104, 0.0], [-3.869, 5.472, 1.935], [-1.935, 6.84, 1.935], [-7.738, 5.472, 1.935], [-5.804, 6.84, 1.935], [0.0, 5.472, 1.935], [-1.935, 1.368, 1.935], [-1.935, 8.208, 3.869], [-3.869, 4.104, 3.869], [-5.804, 8.208, 3.869], [-3.869, 9.576, 3.869], [-1.935, 2.736, 3.869], [0.0, 4.104, 3.869], [-3.868, 5.465, 5.82], [-1.939, 6.848, 5.829], [-7.738, 5.479, 5.796], [-5.8, 6.842, 5.804], [-0.008, 5.473, 5.796], [-1.939, 1.367, 5.806], [-0.011, 4.102, 7.719], [-3.864, 9.592, 7.731], [-3.868, 4.095, 7.767], [-5.795, 8.224, 7.728], [-1.94, 2.727, 7.75], [-1.946, 8.206, 7.788], [-0.037, 5.501, 9.625], [-3.856, 10.975, 9.647], [-3.845, 5.444, 9.716], [-5.755, 6.82, 9.642], [1.916, 6.82, 9.683], [-1.958, 6.865, 9.763], [-0.052, 3.998, 11.41], [-5.756, 8.278, 11.473], [-3.82, 9.674, 11.6], [-3.871, 4.071, 11.666], [-1.979, 2.634, 11.675], [-1.959, 8.187, 11.77], [0.067, 0.251, 13.451], [0.689, 4.462, 13.541], [1.728, 6.708, 13.637], [-5.966, 7.507, 13.689], [-4.084, 4.814, 13.891], [-1.986, 7.314, 14.003], [-3.979, 8.621, 15.43], [-1.948, 3.269, 15.593], [-0.136, 6.146, 15.609], [0.771, 3.285, 15.677], [-2.922, 5.957, 15.742], [2.89, 5.921, 15.729], [-1.096, 8.766, 15.724], [-5.953, 5.93, 15.777], [0.879, 7.378, 17.871], [-4.926, 7.35, 17.877], [-1.057, 4.622, 17.898], [-3.03, 10.038, 17.917], [1.826, 4.589, 17.823], [-0.128, 1.867, 17.922], [-2.043, 7.374, 17.975], [-3.939, 4.608, 17.984], [-5.923, 5.99, 20.15], [-2.009, 3.23, 20.17], [-4.001, 8.736, 20.132], [-0.074, 5.957, 20.139], [0.866, 3.237, 20.157], [-2.997, 5.988, 20.168], [2.793, 5.982, 20.163], [-1.059, 8.711, 20.166], [-3.999, 4.631, 22.401], [-0.074, 1.852, 22.434], [-2.053, 7.357, 22.388], [1.858, 4.6, 22.396], [-4.941, 7.346, 22.398], [-1.064, 4.613, 22.379], [-2.996, 10.079, 22.391], [0.868, 7.354, 22.39]]}}], "notes_on_the_results": {"notes": ["in cells 1, 2 and 3 the two interfaces together are rich in the semiconductor's anions, as the search could choose among a face's endings and add atoms; a real contact with fewer to draw on could have another barrier", "in 1 of its 4 cells the two crystals have mixed, so the interface isn't abrupt: the barrier there is that of the mixed layer found, and not of the contact's own crystal and face, and the interface energy includes the heat of that reaction, as far as this thin cell and short search let it go", "the search could add or remove atoms at the chemical potentials given, as if from a reservoir, and the interface energy includes what that gained; had the two crystals been their only source, with pure elements left over, the same cells would give 1.34 J/m², or less if those elements reacted in turn"]}, "run_times": ["structure search with the learned potential PET-MAD, 5 runs (88 to 172 atoms): 573 to 808 s each on 16 vCPUs (AMD EPYC).", "r²SCAN relaxation in our DFT code, 4 runs (88 to 167 atoms): 57 to 294 s each on 16 vCPUs (AMD EPYC, Intel Xeon).", "r²SCAN single point in our DFT code (127 atoms): 407 s on 16 vCPUs (AMD EPYC).", "r²SCAN single point in our DFT code, 3 runs (88 to 167 atoms): 65 to 150 s each on 16 vCPUs (AMD EPYC)."]}